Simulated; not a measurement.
{"material": "amorphous SiO₂/largely crystalline HfO₂ with an oxide layer of 50% Po and 50% Ti", "family": "dipole layers between amorphous silica and largely crystalline hafnia", "design": {"dopant": "Po", "codopant": "Ti", "share": 50}, "added_cations_1e14_per_cm2": {"Po": 3.63, "Ti": 3.63}, "method": "Learned potentials made this structure. NEP89 quenched the two films, and PET-MAD relaxed them, and then, with every mass set to 25 u, melted the middle of the stack at 5000 K, held it at 3200 K for 4.5 ps, cooled it to 1400 K in 9 ps and then to 100 K, and relaxed it. r²SCAN at 500 eV (PAW, Γ point, dipole correction) then relaxed it for up to 12 steps, towards 0.12 eV/Å. Atoms tagged 0 stayed where the potentials put them, and those tagged 2 moved as one body. The undoped stacks' and crystalline oxides' values were calculated beforehand in the DFT code, with the same PAW files. A threshold shift is the vacuum step of a blank, which is the same stack with a layer of HfO₂, less this stack's.", "check_against_measurements": "This method missed its check: for six elements, differences between mean shifts were 0.32 V off, where 0.25 was allowed and predicting no change gives 0.44. That supports a large change's direction, and not its size. The other quantities are unchecked. No measured shift was compared for Po. Measured with Ti alone, in other stacks: about +0.25 V for 1 nm of its oxide (Maeng et al., Applied Physics Letters 96, 082905, 2010).", "limits": "There is no silicon channel, gate metal or fixed charge, and the layer was put at the interface by hand. The potentials have no explicit long-range electrostatics. PET-MAD's energies favour large dipoles more than r²SCAN's do, so it probably exaggerates differences between layers. The slab's free faces can set its gap. The melt's height is fixed by an assumed volume for each oxide, which the added thickness mostly repeats.", "note": "This is one small glass. Its step scatters from glass to glass by 0.6 to 1.2 V, depending on the layer, so only the mean of many is a prediction. A state's shares are as the DFT code divides it among the atoms, and another division would give other shares.", "zero_of_the_shifts": "The blank only adds HfO₂ to HfO₂, which should shift nothing, yet its vacuum step lies 0.26 ± 0.05 V from that of the stack with no layer, for an unknown cause. So the zero of these shifts is unsure by about that much, and those from the blank were mostly more negative than the measured ones.", "threshold_shift_of_all_cells_V": {"mean": -0.823, "standard_error": 0.069, "cells": 125, "mean_from_the_stack_with_no_layer": -0.55}, "r2SCAN": {"vacuum_step_hafnia_less_silica_eV": 0.814, "slab_gap_eV": 1.195, "highest_filled_state_shares": {"Si": 0.0, "O": 0.93, "Hf": 0.07, "Ti": 0.0, "Po": 0.0}, "lowest_empty_state_shares": {"Si": 0.04, "O": 0.48, "Hf": 0.0, "Ti": 0.0, "Po": 0.48}, "threshold_shift_V": -1.435, "largest_force_left_eV_per_angstrom": 0.373, "dopants": {"Po": {"effective_coordination_number": 3.36, "oxygen_bond_angstrom": 2.058, "share_of_its_oxygens_on_Si": 0.33, "share_of_its_oxygens_on_Hf": 0.6}, "Ti": {"effective_coordination_number": 4.42, "oxygen_bond_angstrom": 1.866, "share_of_its_oxygens_on_Si": 0.47, "share_of_its_oxygens_on_Hf": 0.47}}, "Si_O_Si_bridges": 40, "oxygens_on_one_Si": 16, "O_O_bonds": 0}, "structure_from_the_learned_potentials": {"cell_angstrom": [10.5, 10.5, 30.0], "elements": "Si O O Si Si O O O O Si O O O Si O Si O Si O O O O Si O Si Si Si Si O O Si O O O Si Si Si Si O O O O Si O O O Si O O O O O O O O Si O O O O O O O O O Si O Si O Si O Si O O O Hf O O Hf O Hf Hf Hf O O Hf Hf O Hf O O O Hf O Hf O O O O O Hf Hf O O Hf O Hf O O O O O O Hf Hf O O Hf O O O O O Hf O Hf O O O Hf O Hf O O O Hf Hf O O Hf O O O O O O Ti O O O O O O O O O Ti O O Po Po Po O O Ti O Po Ti", "tags": "011110101110101011011100011100110011010010000101001111111101111000100001212211212121211222211211112122212211112111122122121122222212211212112121111111111111111111111111", "positions_angstrom": [[6.169, 8.598, 8.793], [1.275, 10.425, 11.233], [9.7, 5.091, 12.352], [10.29, 10.007, 10.874], [8.047, 7.107, 15.73], [3.147, 6.063, 7.034], [3.467, 6.526, 11.224], [7.966, 6.501, 6.291], [5.468, 7.967, 10.102], [6.138, 8.086, 13.997], [6.827, 0.79, 19.247], [3.481, 0.656, 8.454], [4.601, 3.248, 11.91], [1.668, 5.991, 7.724], [4.524, 5.086, 13.613], [1.436, 3.488, 6.425], [9.696, 9.221, 12.149], [2.523, 10.108, 12.191], [7.749, 8.847, 8.984], [9.187, 0.515, 16.945], [5.093, 1.14, 10.465], [0.929, 7.236, 11.539], [9.06, 3.06, 6.771], [9.16, 4.525, 7.415], [2.323, 1.757, 8.641], [0.646, 4.247, 12.474], [5.53, 3.932, 13.049], [1.94, 6.236, 10.772], [2.502, 4.258, 5.412], [5.231, 5.897, 5.634], [8.966, 7.986, 9.596], [10.303, 7.388, 13.831], [0.892, 1.212, 9.163], [1.892, 6.64, 9.204], [4.446, 7.828, 11.357], [9.917, 2.132, 14.328], [6.396, 6.218, 6.778], [10.028, 7.631, 12.266], [6.425, 4.864, 7.715], [9.197, 1.808, 7.804], [8.82, 3.055, 15.106], [5.918, 7.503, 7.634], [6.14, 3.351, 7.138], [2.119, 2.193, 7.089], [5.834, 2.175, 8.208], [2.942, 2.577, 9.949], [3.899, 4.96, 6.061], [2.043, 9.392, 13.535], [10.445, 3.09, 5.83], [4.702, 3.563, 6.389], [1.357, 9.314, 16.028], [3.214, 1.089, 12.317], [1.416, 4.702, 11.08], [0.098, 2.786, 12.939], [8.896, 5.814, 16.172], [3.914, 2.018, 11.176], [1.682, 4.755, 13.58], [9.269, 0.656, 10.355], [7.493, 2.953, 6.256], [4.151, 6.283, 17.41], [8.809, 7.186, 11.093], [10.265, 8.915, 9.648], [3.055, 4.443, 15.647], [9.209, 6.753, 8.622], [0.376, 6.528, 6.804], [5.028, 0.92, 8.872], [9.15, 0.741, 13.986], [9.854, 1.72, 9.286], [5.696, 10.062, 8.372], [9.309, 6.097, 7.174], [1.32, 4.409, 7.785], [3.062, 5.317, 14.29], [7.334, 10.149, 22.77], [1.817, 4.699, 18.107], [2.081, 2.413, 24.536], [5.585, 3.785, 23.061], [4.165, 9.462, 17.526], [4.427, 6.294, 20.631], [3.836, 6.368, 24.164], [6.971, 7.059, 16.986], [2.084, 3.783, 23.063], [1.2, 8.338, 17.783], [9.084, 9.035, 23.063], [9.776, 4.881, 18.366], [5.587, 5.223, 24.587], [7.475, 2.503, 20.144], [9.954, 7.164, 20.438], [7.333, 7.623, 22.579], [0.336, 6.37, 24.164], [0.332, 7.622, 22.579], [9.084, 7.664, 24.536], [5.526, 8.89, 21.042], [0.599, 0.217, 20.58], [5.586, 10.473, 24.586], [2.896, 5.703, 19.623], [3.929, 3.854, 18.978], [5.68, 8.138, 18.855], [6.178, 5.4, 19.122], [2.082, 7.663, 24.538], [5.21, 8.298, 15.317], [2.084, 9.034, 23.065], [7.336, 6.37, 24.163], [3.829, 7.622, 22.58], [6.995, 9.443, 13.771], [0.335, 1.12, 24.161], [0.334, 10.147, 22.773], [0.475, 3.695, 19.778], [4.045, 0.679, 19.761], [9.236, 1.086, 19.974], [8.215, 6.41, 20.038], [0.331, 2.371, 22.577], [0.923, 5.853, 20.243], [9.168, 3.611, 20.785], [7.727, 5.222, 18.029], [6.246, 6.96, 20.423], [9.084, 10.473, 24.587], [3.828, 2.371, 22.577], [7.02, 2.694, 15.977], [0.336, 4.899, 22.774], [2.085, 10.472, 24.587], [2.304, 4.026, 20.91], [5.582, 2.414, 24.532], [2.116, 9.426, 20.938], [3.993, 9.256, 19.817], [2.087, 5.222, 24.588], [3.835, 1.12, 24.162], [9.082, 2.414, 24.532], [3.835, 4.898, 22.773], [5.582, 7.664, 24.535], [9.085, 3.785, 23.061], [5.338, 7.67, 12.672], [7.335, 1.121, 24.16], [3.834, 10.147, 22.773], [0.304, 2.57, 18.011], [6.756, 0.64, 15.889], [5.584, 9.035, 23.062], [3.742, 2.479, 20.425], [7.33, 2.374, 22.576], [5.67, 3.118, 20.877], [4.402, 4.271, 17.118], [9.086, 5.223, 24.587], [9.464, 9.102, 20.901], [7.336, 4.9, 22.771], [6.066, 2.97, 14.201], [7.623, 3.16, 18.211], [4.988, 2.267, 16.772], [5.166, 7.719, 17.127], [6.821, 4.554, 12.188], [2.533, 1.19, 17.121], [8.679, 8.596, 15.786], [9.559, 3.173, 10.036], [0.685, 10.204, 18.593], [6.305, 4.518, 16.504], [3.558, 9.164, 11.384], [10.037, 7.783, 18.584], [0.626, 1.818, 15.344], [1.382, 8.056, 14.684], [1.001, 6.834, 16.363], [2.79, 6.906, 14.402], [4.125, 0.499, 16.146], [8.361, 4.737, 10.861], [8.412, 10.162, 18.71], [2.648, 7.743, 19.007], [1.575, 1.864, 20.2], [8.087, 10.203, 15.037], [7.231, 6.906, 14.332], [0.404, 4.845, 16.628], [0.654, 1.132, 17.072]]}, "structure_after_r2SCAN": {"cell_angstrom": [10.5, 10.5, 30.0], "elements": "Si O O Si Si O O O O Si O O O Si O Si O Si O O O O Si O Si Si Si Si O O Si O O O Si Si Si Si O O O O Si O O O Si O O O O O O O O Si O O O O O O O O O Si O Si O Si O Si O O O Hf O O Hf O Hf Hf Hf O O Hf Hf O Hf O O O Hf O Hf O O O O O Hf Hf O O Hf O Hf O O O O O O Hf Hf O O Hf O O O O O Hf O Hf O O O Hf O Hf O O O Hf Hf O O Hf O O O O O O Ti O O O O O O O O O Ti O O Po Po Po O O Ti O Po Ti", "tags": "011110101110101011011100011100110011010010000101001111111101111000100001212211212121211222211211112122212211112111122122121122222212211212112121111111111111111111111111", "positions_angstrom": [[6.169, 8.598, 8.793], [1.182, 10.541, 11.299], [9.862, 5.296, 12.428], [10.234, 10.035, 10.916], [8.14, 7.482, 15.61], [3.147, 6.063, 7.034], [3.51, 6.652, 11.228], [7.966, 6.501, 6.291], [5.469, 8.005, 10.096], [6.182, 8.459, 13.896], [6.894, 1.164, 19.159], [3.481, 0.656, 8.454], [4.694, 3.306, 11.906], [1.668, 5.991, 7.724], [4.64, 5.216, 13.538], [1.436, 3.488, 6.425], [9.648, 9.21, 12.166], [2.516, 10.223, 12.131], [7.749, 8.847, 8.984], [9.236, 0.984, 16.951], [5.116, 1.183, 10.452], [0.974, 7.341, 11.511], [9.06, 3.06, 6.771], [9.16, 4.525, 7.415], [2.323, 1.757, 8.641], [0.812, 4.428, 12.581], [5.619, 4.001, 13.067], [1.997, 6.332, 10.788], [2.502, 4.258, 5.412], [5.231, 5.897, 5.634], [8.98, 7.999, 9.6], [10.452, 7.48, 13.864], [0.892, 1.212, 9.163], [1.892, 6.64, 9.204], [4.424, 7.993, 11.332], [10.031, 2.36, 14.328], [6.396, 6.218, 6.778], [10.087, 7.637, 12.311], [6.425, 4.864, 7.715], [9.197, 1.808, 7.804], [8.96, 3.326, 15.083], [5.918, 7.503, 7.634], [6.14, 3.351, 7.138], [2.119, 2.193, 7.089], [5.834, 2.175, 8.208], [2.981, 2.625, 9.902], [3.899, 4.96, 6.061], [2.152, 9.492, 13.483], [10.445, 3.09, 5.83], [4.702, 3.563, 6.389], [1.555, 9.558, 15.987], [3.216, 1.193, 12.259], [1.538, 4.802, 11.153], [0.211, 2.979, 12.933], [8.999, 6.208, 16.089], [3.967, 2.11, 11.155], [1.851, 4.878, 13.703], [9.23, 0.674, 10.349], [7.493, 2.953, 6.256], [4.206, 6.788, 17.122], [8.859, 7.18, 11.084], [10.257, 8.956, 9.666], [3.361, 4.692, 15.76], [9.209, 6.753, 8.622], [0.376, 6.528, 6.804], [5.028, 0.92, 8.872], [9.256, 1.016, 13.879], [9.854, 1.72, 9.286], [5.696, 10.062, 8.372], [9.309, 6.097, 7.174], [1.32, 4.409, 7.785], [3.26, 5.48, 14.371], [7.353, 10.493, 22.705], [1.816, 5.142, 18.164], [2.099, 2.758, 24.471], [5.603, 4.129, 22.996], [4.242, 9.94, 17.473], [4.513, 6.515, 20.598], [3.855, 6.713, 24.098], [7.067, 7.504, 16.863], [2.103, 4.128, 22.998], [1.277, 8.692, 17.762], [9.102, 9.38, 22.998], [9.828, 5.29, 18.317], [5.606, 5.568, 24.522], [7.508, 2.852, 20.116], [9.887, 7.507, 20.365], [7.351, 7.968, 22.514], [0.355, 6.714, 24.098], [0.35, 7.966, 22.514], [9.103, 8.009, 24.471], [5.546, 9.207, 20.96], [0.626, 0.606, 20.573], [5.605, 10.818, 24.521], [2.865, 6.071, 19.676], [3.923, 4.28, 18.962], [5.714, 8.538, 18.762], [6.056, 5.808, 18.713], [2.1, 8.008, 24.473], [5.291, 8.772, 15.204], [2.102, 9.378, 23.0], [7.355, 6.714, 24.098], [3.848, 7.966, 22.515], [7.026, 9.803, 13.558], [0.353, 1.465, 24.096], [0.353, 10.492, 22.708], [0.482, 4.077, 19.752], [4.131, 1.094, 19.708], [9.296, 1.462, 19.933], [8.144, 6.724, 19.839], [0.349, 2.716, 22.512], [0.895, 6.257, 20.272], [9.176, 3.993, 20.733], [7.834, 5.662, 17.89], [6.211, 7.314, 20.272], [9.103, 10.818, 24.522], [3.846, 2.716, 22.512], [7.205, 2.958, 16.072], [0.355, 5.244, 22.709], [2.104, 10.817, 24.522], [2.29, 4.392, 20.873], [5.6, 2.759, 24.467], [2.162, 9.839, 20.852], [4.042, 9.68, 19.748], [2.106, 5.566, 24.523], [3.853, 1.465, 24.096], [9.1, 2.759, 24.467], [3.853, 5.243, 22.708], [5.601, 8.009, 24.47], [9.103, 4.13, 22.996], [5.299, 7.968, 12.653], [7.354, 1.466, 24.094], [3.852, 10.492, 22.708], [0.319, 3.036, 17.926], [6.849, 0.905, 15.849], [5.602, 9.38, 22.997], [3.771, 2.874, 20.371], [7.348, 2.718, 22.511], [5.71, 3.502, 20.785], [4.773, 4.811, 17.261], [9.104, 5.568, 24.522], [9.477, 9.457, 20.808], [7.354, 5.245, 22.706], [6.145, 3.078, 14.246], [7.706, 3.578, 18.183], [5.201, 2.664, 16.95], [5.236, 8.195, 17.003], [6.944, 4.563, 12.179], [2.586, 1.652, 17.187], [8.79, 8.971, 15.604], [9.559, 3.19, 10.006], [0.71, 10.564, 18.539], [6.576, 4.861, 16.319], [3.486, 9.294, 11.21], [10.087, 8.141, 18.534], [0.745, 2.051, 15.332], [1.537, 8.223, 14.716], [1.11, 7.139, 16.385], [2.942, 7.064, 14.41], [4.189, 1.043, 16.23], [8.515, 4.788, 10.968], [8.472, 10.558, 18.653], [2.736, 8.101, 18.972], [1.594, 2.24, 20.111], [8.092, 10.516, 14.858], [7.296, 7.289, 14.22], [0.494, 5.177, 16.634], [0.706, 1.523, 17.125]]}, "run_times": ["melt and quench of 2 cells with the learned potential PET-MAD, 64 runs (168 atoms): 2,137 to 4,847 s each on 4 vCPUs (AMD EPYC, Intel Xeon).", "r²SCAN relaxation, 127 runs (168 atoms): 443 to 2,405 s each on 16 vCPUs (AMD EPYC, Intel Xeon).", "HSE06 single point, 4 runs (168 atoms): 873 to 1,854 s each on 16 vCPUs (AMD EPYC, Intel Xeon)."]}